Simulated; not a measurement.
{"what": "the Hf 4f, Ti 2p and O 1s XPS lines at a defect", "defect": "H in place of O", "place": "1.9 Å from the electrode's outer plane at interface 1", "stack": "orthorhombic Hf₀.₅Zr₀.₅O₂ between TiN(111) electrodes with 5.6 more O per nm²", "series": ["XPS lines: H in place of O, in a stack of orthorhombic Hf₀.₅Zr₀.₅O₂ between TiN(111) electrodes with 5.6 more O per nm², by its depth", "XPS lines: Impurities in place of O at interface 1, in a stack of orthorhombic Hf₀.₅Zr₀.₅O₂ between TiN(111) electrodes with 5.6 more O per nm², by the element", "XPS lines: H in place of O at the interface, for orthorhombic Hf₀.₅Zr₀.₅O₂ between electrodes, by the electrode"], "model": "The clean cell has 374 atoms and an area of 160 Å², with sides of 15.2 and 10.5 Å. It repeats the electrode and the oxide with no vacuum, so it's a shorted capacitor with two interfaces, whose outer planes of metal are 18.1 Å apart. The electrode is 7 atomic planes of rock-salt TiN(111), ending in Ti. It's strained by +1.6% and +1.3% in the plane, to fit the oxide, which has r²SCAN's lattice. The oxide has 9 O atoms beyond its formula for each interface. Its interior is polarised across the layers, from interface 2 towards interface 1, and its planes of Hf and Zr alternate. From interface 1 to 2, its planes of 12 cations have 20, 24, 25, 24, 24, 24 and 21 O atoms before, between and after them. The oxide's first layer at interface 1 is polarised the other way, which makes a head-to-head wall about 5 Å in, with an extra O atom. The learned potential PET-MAD annealed its faces from 2200 K, with springs that kept the electrode whole and the layers from mixing. r²SCAN took the lowest of 3 such stacks, tried 14 local disturbances on it (none of the last round lowered it by over 0.06 eV), and relaxed its atoms and period. It is one model, and a real interface has many structures. The Zr atoms at the head-to-head wall can trap electrons, which then count in the charge state of a defect beside them.", "method": "XPS binding energies by ΔSCF in VASP 6.6.1, with plane waves to 420 eV and PAW potentials, in the meta-GGA r²SCAN, the meta-GGA LAK and the GGA PBEsol, each self-consistent. A binding energy is the total energy with one core electron taken from one atom, less the ground state's, with the atoms held. The valence electrons relax about the hole. The hole is spherical and has no spin, and the other core electrons are frozen, so there are no multiplets, spin–orbit splittings, satellites or widths. The structures were relaxed beforehand in our DFT code's r²SCAN. The runs have the one k-point (¼, ¼, 0), 0.2 eV of Gaussian smearing and no spin. The electron goes to the Fermi level, so the cell stays neutral. The hole's periodic images are removed by this study's own model of a Gaussian charge between grounded plates, with the oxide's calculated optical permittivity. The metal's electrons screen the hole, partly on its own atom, whose gain is counted in the bands within about 1 eV of the Fermi level. Holes are made only in the metal and within about 5.5 Å of it, since in so small a cell a further one and its images can pull the oxide's conduction band down to the Fermi level. The defect has the lowest form that a search found near its site, from starts that were built by rule or proposed by learned potentials. It's named as it was built, and its bonds show what it became. Only a few of the added and near atoms have a hole. Most near ones were picked for a bond to an added atom or for the largest change of their potential in our DFT code, so they aren't typical. The Fermi level sets its charge. Its own images are removed by that model too, with the static permittivity and a charge that is fitted to the far atoms' levels. The PAW files are H, Hf_sv_GW, N, O, Ti_sv and Zr_sv. Where mixing didn't settle, a run went on by direct minimisation, and any error from FEXCP is that first try's.", "known_errors": "Against measurements, this study's HSE06 values (r²SCAN's at metals) were off on average by 0.32 eV (28.4%) in 55 shifts of atoms at interfaces or defects (with the right sign in 50 of the 51 of 0.3 eV or more), 0.33 eV (12.1%) in 16 shifts between layers (with the right sign in 16 of the 16 of 0.3 eV or more) and 0.42 eV (42% of a typical shift of 1 eV) in 38 lines counted from another element's or from a metal's Fermi level. Our marks are 25% with nine right signs in ten for each of the first two groups, and 0.5 eV for the third. By those, the first misses. Without GeO₂'s values, whose miss led us to change Ge's PAW file, the first group was 0.29 eV (26.6%) off, and the first misses. 49 more measured values have no calculated one. A measured peak's assignment to a bonding is itself often inferred, and some were measured on another shell, as Ga's and Ge's 3d. Of the shifts in the first two groups, O's 12 were 0.50 eV (32.1%) off. As a test of the frozen core, HSE06's shifts between gas molecules were set against all-electron ΔSCF in PySCF: Hf 4f was, on average over 3 shifts, 0.29 eV (21%) too large; Ti 2p was, in one shift, 0.29 eV (7%) too large; O 1s was, on average over 15 shifts, 0.02 eV (1%) off. The oxide's binding energies include this model's interface dipole, and are probably too high: against 18 measurements, such stacks' barriers for electrons in our DFT code's HSE06 were 0.8 eV off on average (25%) with oxidised interfaces and 1.3 eV (42%) with stoichiometric ones, mostly too low. In r²SCAN, in two stacks on Ru, a 4 × 4 mesh of k-points lowered the metal's line by 0.12 to 0.13 eV, which can be most of a metal atom's shift, and six of the oxide's by up to 0.06 eV (6% of a shift of 1 eV). In four stacks, twice the area moved eight of the oxide's lines by −0.07 to +0.12 eV. It raised most those whose hole draws part of an electron into the oxide, as happens where the barrier is low. ", "notes": ["The oxide's first layer at interface 1 is polarised the other way, which makes a head-to-head wall about 5 Å in, with an extra O atom. The Zr atoms at the head-to-head wall can trap electrons, which then count in the charge state of a defect beside them.", "No value is given where the hole and its periodic images pull an empty level of the oxide down to the Fermi level, and so draw electrons from the metal, which sudden photoemission need not do. That is so in r²SCAN, LAK and PBEsol for Hf299 in the clean stack, Hf303 in the clean stack, Hf308 in the clean stack, O186 in the clean stack, O174 in the clean stack and O175 in the clean stack, and in PBEsol for O175 with the defect.", "A hole within 3.5 Å of the metal can take much of an electron from it. Its value is then that of this well-screened state, which lies up to about 1 eV under the poorly screened one, may hold only part of the line's intensity, and doesn't count in a mean line. That is so in r²SCAN, LAK and PBEsol for Hf159 in the clean stack and Hf159 with the defect."], "conventions": "A shift is positive where the binding energy is higher, and counts from a layer's mean line in the clean stack: Hf 4f and O 1s from that of the orthorhombic Hf₀.₅Zr₀.₅O₂ and Ti 2p from that of the electrode. A mean line is that of the layer's regular inner atoms, with their mean initial state and the mean screening of up to three of them. In the oxide they are those 3 to 5.5 Å from the metal, which screens them more than it would a thick film, and so unevenly that this zero is uncertain by a few tenths of an eV. A shift's initial-state part is that of the core's Kohn–Sham level in the ground state, and its final-state part is the rest, which comes from how the hole is screened. Each binding energy is calculated as a difference from the same line in a gas, and put on an absolute scale by the measured Ti 2p₃/₂ at 465.4 eV in TiCl₄ (as given in Kahk, Faraday Discuss., 236, 364, 2022) and O 1s at 539.9 eV in H₂O (as given in Huang, J. Chem. Theory Comput., 20, 7990, 2024). A shift uses no measured value. Bader charges are our DFT code's, in r²SCAN, without the hole. Atoms keep their numbers in the clean stack. A depth counts from the plane that divides two layers, which an interface's own atoms can lie on either side of. Added atoms follow the last. A change is an atom's binding energy with the defect, less its own in the clean stack. Places in Å count from the defect's centre, with z across the layers.", "mean_lines_of_the_clean_stack": [{"line": "Ti 2p", "layer": "electrode", "inner_atoms": 40, "of_which_a_hole_counts_in_the_mean": 1, "shift_eV": "the zero", "Ti 2p₃/₂ binding energy from the Fermi level, eV": {"r²SCAN": 455.15, "LAK": 455.02, "PBEsol": 455.59}, "standard_deviation_of_their_initial_state_shifts_in_PBEsol_eV": 0.03}, {"line": "Hf 4f", "layer": "orthorhombic Hf₀.₅Zr₀.₅O₂", "inner_atoms": 12, "of_which_a_hole_counts_in_the_mean": 0, "shift_eV": "the zero", "standard_deviation_of_their_initial_state_shifts_in_PBEsol_eV": 0.11}, {"line": "O 1s", "layer": "orthorhombic Hf₀.₅Zr₀.₅O₂", "inner_atoms": 49, "of_which_a_hole_counts_in_the_mean": 1, "shift_eV": "the zero", "O 1s binding energy from the Fermi level, eV": {"r²SCAN": 531.78, "LAK": 531.75, "PBEsol": 531.77}, "standard_deviation_of_their_initial_state_shifts_in_PBEsol_eV": 0.37, "part of the line that is screening by the other layers, in the continuum model, eV": -0.31}], "the_same_atoms_in_the_clean_stack": [{"atom": "Hf159", "place": "2.8 Å into the orthorhombic Hf₀.₅Zr₀.₅O₂ from the electrode's outer plane at interface 1", "bonds_angstrom": {"O172": 1.995, "O175": 2.092, "O146": 2.1, "O182": 2.169, "O181": 2.212, "O357": 2.218, "O360": 2.352}, "bader_charge": 2.67, "Hf 4f binding energy from the Fermi level, less that of gaseous HfF₄ from the vacuum, eV": {"r²SCAN": -8.12, "LAK": -7.96, "PBEsol": -8.15}, "its_gain_of_electrons_with_the_hole_in_r²SCAN": 0.7}, {"atom": "Ti128", "place": "in the electrode's outer plane at interface 1", "bonds_angstrom": {"N107": 2.058, "N108": 2.059, "N111": 2.084, "O359": 2.136, "O357": 2.329, "O146": 2.388}, "bader_charge": 1.72, "Ti 2p shift, eV": {"r²SCAN": -0.28, "LAK": -0.31, "PBEsol": -0.23}, "parts_of_PBEsol's_shift_eV": {"initial_state": 0.01, "final_state": -0.24}, "Ti 2p₃/₂ binding energy from the Fermi level, eV": {"r²SCAN": 454.88, "LAK": 454.71, "PBEsol": 455.37}}, {"atom": "O175", "place": "3.9 Å into the orthorhombic Hf₀.₅Zr₀.₅O₂ from the electrode's outer plane at interface 1", "bonds_angstrom": {"Hf161": 1.996, "Hf159": 2.092, "Zr193": 2.135}, "bond_angles_degrees": [112, 116, 124], "bader_charge": -1.34}], "with_the_defect": [{"place": "1.9 Å into the orthorhombic Hf₀.₅Zr₀.₅O₂ from the electrode's outer plane at interface 1", "new_bonds_angstrom": {"Ti131–H375": 2.0, "Hf157–H375": 2.13, "Hf159–H375": 1.98}, "atoms_with_a_hole": [{"atom": "Hf159", "which": "bonded to the added H", "place": "2.7 Å into the orthorhombic Hf₀.₅Zr₀.₅O₂ from the electrode's outer plane at interface 1", "bonds_angstrom": {"H375": 1.985, "O172": 2.045, "O182": 2.172, "O175": 2.212, "O181": 2.262, "O357": 2.293, "O360": 2.386}, "bader_charge": 2.19, "Hf 4f binding energy from the Fermi level, less that of gaseous HfF₄ from the vacuum, eV": {"r²SCAN": -9.24, "LAK": -9.13, "PBEsol": -9.08}, "its_gain_of_electrons_with_the_hole_in_r²SCAN": 0.57, "change_eV": {"r²SCAN": -1.11, "LAK": -1.17, "PBEsol": -0.93}, "parts_of_PBEsol's_change_eV": {"initial_state": -0.54, "final_state": -0.39}}, {"atom": "Ti128", "which": "3.3 Å from the defect's centre", "place": "in the electrode's outer plane at interface 1", "bonds_angstrom": {"N111": 2.081, "N107": 2.086, "N108": 2.087, "O359": 2.174, "O357": 2.28}, "bader_charge": 1.43, "Ti 2p shift, eV": {"r²SCAN": -0.43, "LAK": -0.42, "PBEsol": -0.43}, "parts_of_PBEsol's_shift_eV": {"initial_state": -0.28, "final_state": -0.15}, "Ti 2p₃/₂ binding energy from the Fermi level, eV": {"r²SCAN": 454.72, "LAK": 454.6, "PBEsol": 455.17}, "change_eV": {"r²SCAN": -0.16, "LAK": -0.12, "PBEsol": -0.2}, "parts_of_PBEsol's_change_eV": {"initial_state": -0.29, "final_state": 0.09}}, {"atom": "O175", "which": "2.7 Å from the defect's centre", "place": "4.0 Å into the orthorhombic Hf₀.₅Zr₀.₅O₂ from the electrode's outer plane at interface 1", "bonds_angstrom": {"Hf161": 1.985, "Zr193": 2.122, "Hf159": 2.212, "Zr198": 2.648}, "bader_charge": -1.34, "O 1s shift, eV": {"r²SCAN": -0.51, "LAK": -0.51}, "O 1s binding energy from the Fermi level, eV": {"r²SCAN": 531.27, "LAK": 531.24}, "its_gain_of_electrons_with_the_hole_in_r²SCAN": 0.0}], "near_atoms_angstrom": {"H375": [0.0, 0.0, 0.0], "Hf159": [0.7, 1.67, 0.8], "Ti131": [1.0, 0.07, -1.74], "Hf157": [-1.76, -0.56, 1.07], "O148": [1.3, -1.92, -0.44], "O182": [-0.65, 0.82, 2.26], "O361": [-1.99, -1.61, -0.68], "O175": [1.67, 0.13, 2.06], "O360": [2.53, 0.79, -0.45], "Ti127": [-2.02, 0.14, -1.89], "O183": [-0.47, -2.01, 1.85], "N106": [-0.46, -0.79, -2.94], "Hf161": [2.89, -0.91, 0.89], "Ti126": [-0.45, -2.54, -1.86], "Ti128": [-0.41, 2.73, -1.85], "Zr193": [0.37, -0.76, 3.47], "N111": [1.09, 1.79, -2.96]}, "PBEsol's initial-state changes of the near atoms' lines, with no hole, eV": {"Hf159 4f": -0.54, "Ti131 2p": -0.17, "Hf157 4f": -0.51, "O148 1s": -0.13, "O182 1s": -0.04, "O361 1s": -0.02, "O175 1s": -0.17, "O360 1s": -0.03, "Ti127 2p": -0.24, "O183 1s": -0.09, "N106 1s": -0.02, "Hf161 4f": -0.09, "Ti126 2p": 0.05, "Ti128 2p": -0.29, "Zr193 3d": -0.07, "N111 1s": -0.09}}], "agreement_of_the_functionals_on_the_changes": {"margin": 0.1, "all methods": {"on_each_atom's_sign": {"agree": 2, "disagree": 0}, "on_each_pair's_order": {"agree": 1, "disagree": 0}}, "LAK against r²SCAN": {"on_each_atom's_sign": {"agree": 2, "disagree": 0}, "on_each_pair's_order": {"agree": 1, "disagree": 0}, "mean_difference": -0.01, "mean_absolute_difference_as_percent_of_the_mean_size": 7.9, "mean_absolute_difference_in_changes_between_atoms_as_percent_of_their_mean_size": 10.5}, "PBEsol against r²SCAN": {"on_each_atom's_sign": {"agree": 2, "disagree": 0}, "on_each_pair's_order": {"agree": 1, "disagree": 0}, "mean_difference": 0.07, "mean_absolute_difference_as_percent_of_the_mean_size": 17.3, "mean_absolute_difference_in_changes_between_atoms_as_percent_of_their_mean_size": 23.2}}, "median minutes for one hole on 32 CPUs, with each functional starting from the last one's orbitals": {"PBEsol": 25.8, "r²SCAN": 25.3, "LAK": 22.6}, "run_times": ["single points of the ground state in VASP, in PBEsol, then r²SCAN, then LAK, 2 runs (374 atoms): 3,843 to 4,543 s each on 32 vCPUs (AMD EPYC, Intel Xeon).", "single points with a core hole in VASP, in PBEsol, then r²SCAN, then LAK, 13 runs (374 atoms): 2,903 to 10,112 s each on 32 vCPUs (AMD EPYC, Intel Xeon)."]}